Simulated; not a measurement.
{"formula": "Ba3CaAu2", "space_group": "C2/m", "property": "Bader charges", "method": {"name": "r²SCAN, with Bader's analysis of the density", "program": "our DFT code", "known_error": "In our tests on over 100 crystals, our DFT code's and VASP's mean charges of an element differed by 0.01 e in the median, and by about 0.3 e at most, in perchlorates, where our DFT code's match a calculation with all the electrons."}, "notes": ["Sites are numbered by element in the order of the structure's list, and are given only where an element's atoms differ by 0.05 e or more.", "A Bader charge is not an oxidation state: in a salt it's usually smaller, and in an alloy it also counts how the atoms share the space.", "Our own script averages the atoms' charges, and gives any maximum of the density on a bond between two like atoms of a non-metal or metalloid to those atoms.", "The values leave out spin–orbit coupling."], "caution": "Some of these results are doubtful; see the notes after them.", "values": {"mean_charges_e": null}, "structure": {"cell": {"a": 18.724, "b": 4.879, "c": 12.623, "beta": 116.83}, "sites": [["Ba", "4i", 0.0504, 0, 0.2345], ["Ba", "4i", 0.2171, 0, 0.6108], ["Ba", "4i", 0.3396, 0, 0.9918], ["Ca", "4i", 0.4283, 0, 0.3466], ["Au", "4i", 0.1402, 0, 0.8121], ["Au", "4i", 0.3891, 0, 0.563]], "relaxed_in": "r²SCAN", "starting_structure": "a calculated one from the Alexandria database"}, "ground_state": {"method": "r²SCAN", "program": "our DFT code", "energy_above_hull_meV_per_atom": 23, "magnetic_order": "none"}, "notes_on_the_results": {"notes": ["A run for this analysis departs from the ground state's: a moment differs by 0.17 μB. So one of the two isn't converged, or they are in different states. For that reason its figures, which follow, don't count as the crystal's values.", "Bader charges, in e, as each element's mean: Ba +0.89, Ca +1.26 and Au −1.96.", "Where an element's atoms differ, their charges by site are: Ba1 +0.84, Ba2 +1.01 and Ba3 +0.82.", "The atoms' regions have mean volumes, in Å³, of: Ba 43.8, Ca 19.0 and Au 53.4.", "The remaining notes are on the crystal's structure and ground state.", "No moments are counted, by the atomic spheres and the net moment, but the run that gives the ground state's energy is spin-polarised, which the real crystal may not be. Its spin density's absolute value adds up to 0.10 μB per atom. Other results here may be for a state without spin."]}, "run_times": {"this_property": ["Our DFT code, r²SCAN single point with Bader charges (12 atoms, 200 k-points, spin-polarised): 3.0 min on 16 vCPUs (AMD EPYC)."]}}